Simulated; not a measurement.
{"formula": "Zr2AgZn16", "space_group": "R3m", "property": "relaxed structure and formation energy", "method": {"name": "r²SCAN", "program": "dft", "known_error": "On alloys and other crystals with few anions or none in our tests, it missed measured formation enthalpies by 0.05 eV per atom and volumes by 1.5% on average. Its competing phases and elements may have used any of our builds. Put on one zero, their energies agreed within 0.13 meV per atom in nine of ten, but about one magnetic run in fifty ended in another state."}, "notes": ["A learned potential took the relaxation's first steps, and DFT finished it. No distortion of lower symmetry was looked for, except any that an order of spins or orbitals brings, so the crystal may be unstable against one.", "The hull is built from a list of measured and predicted phases of these elements, in the same method. Most of those were relaxed by a learned potential and then loosely by DFT, which in a few left the potential's cell as it was.", "In our tests the cohesive energies of 22 transition metals missed by 0.4 eV per atom on average, and a compound carries its elements' errors in proportion.", "The states at the Fermi level are averaged over about 0.1 eV.", "A label such as Zr1 counts that element's sites, in the structure's order.", "The formation energy is relative to ω-Zr (lower in r²SCAN than its usual form), fcc Ag and hcp Zn.", "Our list of phases has no other structure of this formula, so none was compared."], "structure": {"cell": {"a": 8.739, "c": 12.788}, "sites": [["Zr", "3a", 0, 0, 0], ["Zr", "3a", 0, 0, 0.3233], ["Ag", "3a", 0, 0, 0.5647], ["Zn", "3a", 0, 0, 0.7713], ["Zn", "9b", 0.161, 0.839, 0.1475], ["Zn", "9b", 0.1678, 0.8322, 0.4962], ["Zn", "9b", 0.1729, 0.8271, 0.8449], ["Zn", "18c", 0.0316, 0.3646, 0.3294]], "relaxed_in": "r²SCAN", "before_relaxation": {"source": "a calculated one from the Alexandria database", "space_group": "R3m", "cell": {"a": 8.844, "c": 12.998}, "sites": [["Zr", "3a", 0, 0, 0], ["Zr", "3a", 0, 0, 0.3253], ["Ag", "3a", 0, 0, 0.5655], ["Zn", "3a", 0, 0, 0.7726], ["Zn", "9b", 0.1609, 0.8391, 0.1474], ["Zn", "9b", 0.1678, 0.8322, 0.4972], ["Zn", "9b", 0.1738, 0.8262, 0.8465], ["Zn", "18c", 0.0308, 0.3637, 0.3303]]}}, "values": {"formation_energy_eV_per_atom": -0.186, "energy_above_hull_meV_per_atom": 4, "cohesive_energy_eV_per_atom": 2.18, "band_gap_eV": 0.0, "states_at_fermi_level_per_eV_per_atom": 0.22, "unenhanced_sommerfeld_coefficient_mJ_per_K2_per_mol_of_atoms": 0.51, "density_g_per_cm3": 7.87, "volume_Å3_per_atom": 14.84, "magnetic_order": "none", "dimensions_of_bonding": 3, "is_polar": true, "nearest_neighbours_Å": {"Zn–Zn": 2.46, "Ag–Zn": 2.64, "Zr–Zn": 2.92}, "neighbours": {"Zr1": "19 Zn at 2.92 to 3.33 Å", "Zr2": "18 Zn at 3.06 to 3.37 Å and 1 Ag at 3.09 Å", "Ag": "13 Zn at 2.64 to 2.92 Å and 1 Zr at 3.09 Å", "Zn1": "12 Zn (3 at 2.61, 3 at 2.78 and 6 at 2.98 Å), 1 Ag at 2.64 Å and 1 Zr at 2.92 Å", "Zn2": "8 Zn at 2.46 to 2.69 Å, 1 Ag at 2.82 Å and 3 Zr (1 at 3.08, 1 at 3.30 and 1 at 3.32 Å) [distorted icosahedron]", "Zn3": "9 Zn at 2.52 to 2.61 Å, 1 Ag at 2.69 Å and 2 Zr at 3.32 and 3.37 Å [icosahedron]", "Zn4": "9 Zn at 2.46 to 2.78 Å and 3 Zr (1 at 3.06, 1 at 3.28 and 1 at 3.33 Å) [distorted icosahedron]", "Zn5": "9 Zn at 2.52 to 2.98 Å, 1 Ag at 2.92 Å and 2 Zr at 3.06 Å"}, "lowest_mixture_of_other_formulas": [{"formula": "Zr5Zn39", "space_group": "C2/m", "share_of_atoms": 0.914, "formation_energy_eV_per_atom": -0.203, "structure_is_from": "the Materials Project"}, {"formula": "Ag2Zn", "space_group": "P-62m", "share_of_atoms": 0.079, "formation_energy_eV_per_atom": -0.038, "structure_is_from": "Alexandria"}, {"formula": "ZrZn4", "space_group": "Fm-3m", "share_of_atoms": 0.007, "formation_energy_eV_per_atom": -0.284, "structure_is_by_analogy": true}], "energy_above_that_mixture_meV_per_atom": 4}, "notes_on_the_results": {"notes": ["The relaxed crystal is itself among the listed phases, one from Alexandria.", "No lower state came from starting with parallel or opposed spins."]}, "run_times": {"relaxation_and_ground_state": ["The learned potential PET-MAD, first guess at the structure, which DFT may not use (19 atoms): 15 s on 4 vCPUs (Intel Xeon).", "r²SCAN single point, 7 runs (19 atoms): from 19 s (112 k-points, light settings) to 41 s (112 k-points, spin-polarised, light settings) on 4 vCPUs, summing to 3.8 min.", "r²SCAN single point, 5 runs: from 16 s (19 atoms, 400 k-points) to 67 s (38 atoms, 64 k-points, spin-polarised, light settings) on 16 vCPUs, summing to 3.2 min.", "r²SCAN relaxation (19 atoms, 175 k-points, 4 steps): 20 s on 16 vCPUs (AMD EPYC).", "r²SCAN single point with band energies (19 atoms, 175 k-points, bands at 98 k-points): 20 s on 16 vCPUs (AMD EPYC).", "Together these used 78 vCPU-minutes."]}}